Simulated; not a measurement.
{"formula": "Pd6ZnIn", "space_group": "P4/mmm", "property": "relaxed structure and formation energy", "method": {"name": "r²SCAN", "program": "dft", "known_error": "On alloys and other crystals with few anions or none in our tests, it missed measured formation enthalpies by 0.05 eV per atom and volumes by 1.5% on average. Its competing phases and elements may have used any of our builds. Put on one zero, their energies agreed within 0.13 meV per atom in nine of ten, but about one magnetic run in fifty ended in another state."}, "notes": ["A learned potential took the relaxation's first steps, and DFT finished it. No distortion of lower symmetry was looked for, except any that an order of spins or orbitals brings, so the crystal may be unstable against one.", "The hull is built from a list of measured and predicted phases of these elements, in the same method. Most of those were relaxed by a learned potential and then loosely by DFT, which in a few left the potential's cell as it was.", "In our tests the cohesive energies of 22 transition metals missed by 0.4 eV per atom on average, and a compound carries its elements' errors in proportion.", "The states at the Fermi level are averaged over about 0.1 eV.", "A label such as Pd1 counts that element's sites, in the structure's order.", "The formation energy is relative to fcc Pd (ferromagnetic in r²SCAN, unlike the real metal; the moments lower that metal by about 10 meV per Pd atom), hcp Zn and tetragonal In.", "Our list of phases has no other structure of this formula, so none was compared."], "values": {"formation_energy_eV_per_atom": -0.383, "energy_above_hull_meV_per_atom": 56, "cohesive_energy_eV_per_atom": 3.94, "band_gap_eV": 0.0, "states_at_fermi_level_per_eV_per_atom": 0.9, "unenhanced_sommerfeld_coefficient_mJ_per_K2_per_mol_of_atoms": 2.12, "density_g_per_cm3": 11.13, "volume_Å3_per_atom": 15.27, "magnetic_order": "none", "dimensions_of_bonding": 3, "is_polar": false, "nearest_neighbours_Å": {"Pd–Zn": 2.74, "Pd–Pd": 2.75, "Pd–In": 2.8}, "neighbours": {"Pd1": "8 Pd at 2.77 Å, 2 Zn at 2.81 Å and 2 In at 2.81 Å [cuboctahedron]", "Pd2": "2 Zn at 2.74 Å, 8 Pd (2 at 2.75, 4 at 2.77 and 2 at 2.87 Å) and 2 In at 2.80 Å [cuboctahedron]", "Zn": "12 Pd (8 at 2.74 and 4 at 2.81 Å) [cuboctahedron]", "In": "12 Pd (8 at 2.80 and 4 at 2.81 Å) [cuboctahedron]"}, "shortest_distances_of_other_pairs_Å": {"Zn–Zn": 3.88, "In–In": 3.88, "Zn–In": 3.97}, "lowest_mixture_of_other_formulas": [{"formula": "Pd4In", "space_group": "I4/m", "share_of_atoms": 0.625, "formation_energy_eV_per_atom": -0.414, "structure_is_from": "our own calculations"}, {"formula": "Pd2Zn", "space_group": "Pnma", "share_of_atoms": 0.375, "formation_energy_eV_per_atom": -0.48, "structure_is_from": "the Materials Project"}], "energy_above_that_mixture_meV_per_atom": 56}, "structure": {"cell": {"a": 5.615, "c": 3.876}, "sites": [["Pd", "2e", 0, 0.5, 0.5], ["Pd", "4j", 0.2448, 0.2448, 0], ["Zn", "1b", 0, 0, 0.5], ["In", "1d", 0.5, 0.5, 0.5]], "relaxed_in": "r²SCAN", "before_relaxation": {"source": "a calculated one from the Alexandria database", "space_group": "P4/mmm", "cell": {"a": 5.635, "c": 3.96}, "sites": [["Pd", "2e", 0, 0.5, 0.5], ["Pd", "4j", 0.2453, 0.2453, 0], ["Zn", "1b", 0, 0, 0.5], ["In", "1d", 0.5, 0.5, 0.5]]}}, "notes_on_the_results": {"notes": ["No lower state came from starting with parallel or opposed spins."]}, "run_times": {"relaxation_and_ground_state": ["The learned potential PET-MAD, first guess at the structure, which DFT may not use (8 atoms): 10 s on 4 vCPUs (AMD EPYC).", "r²SCAN single point, 11 runs: from 8 s (8 atoms, 250 k-points, light settings) to 26 s (16 atoms, 150 k-points, spin-polarised, light settings) on 4 vCPUs (AMD EPYC), summing to 2.7 min.", "r²SCAN single point, 2 runs (16 atoms, 5×5×5 k-mesh, spin-polarised, light settings): 10 s each on 16 vCPUs (AMD EPYC).", "r²SCAN relaxation (8 atoms, 300 k-points, 6 steps): 20 s on 4 vCPUs (AMD EPYC).", "r²SCAN single point with band energies (8 atoms, 350 k-points, bands at 194 k-points): 18 s on 4 vCPUs (AMD EPYC).", "Together these used 19 vCPU-minutes."]}}